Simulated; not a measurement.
{"formula": "ZrNi5", "space_group": "F-43m", "property": "phonon spectrum", "method": {"name": "harmonic phonons by finite displacements in r²SCAN", "program": "The DFT code for the forces and phonopy 4.13 for the interpolation, with our own scripts for the force constants and sums", "known_error": "In our tests on crystals that r²SCAN makes magnetic metals, the highest optical frequency at Γ, without any longitudinal shift, was typically 4% from the measured one and at worst 19% (12 crystals), but it gave a stable ferromagnet (hcp Co) a large imaginary mode in two programs."}, "notes": ["The force constants are from frozen waves at 6 distinct wavevectors, on a superlattice that is at least 13 Å across.", "The electrons are smeared by 0.15 eV, which weakens any anomaly that comes from the Fermi surface.", "The sums over the modes are given whether or not the crystal survives to each temperature, and leave out anharmonicity, thermal expansion, the electrons' part and the spins' part.", "The k-points can move a metal's low modes far: in our tests a denser mesh raised one by half in one metal, and made a large imaginary one real in another.", "The spectrum is that of this magnetic state, and weak moments that the real metal lacks could hide an instability.", "An instability that the Fermi surface causes between the calculated wavevectors could be missed, as could a weak one to a uniform strain.", "The Debye temperature is that of a Debye spectrum with the same mean frequency, and can lie far from the usual one, which rests on the sound waves.", "The dispersion's lines are in the reciprocal axes of the conventional cell, and run from Γ up to the wave that doubles the primitive cell. A point with * is interpolated, which is least sure for the lowest branches, and can make a real mode imaginary.", "The remaining notes are on the crystal's structure and ground state.", "r²SCAN can give a metal moments that are too large, or that the real one lacks, and can choose the wrong order."], "structure": {"cell": {"a": 6.647}, "sites": [["Zr", "4a", 0, 0, 0], ["Ni", "4c", 0.25, 0.25, 0.25], ["Ni", "16e", 0.6235, 0.6235, 0.6235]], "relaxed_in": "r²SCAN", "starting_structure": "a calculated one from the Materials Project"}, "values": {"has_imaginary_modes": false, "highest_frequency_cm-1": 398, "optical_frequencies_at_gamma_cm-1": [106, 106, 106, 138, 138, 138, 189, 189, 189, 242, 242, 301, 301, 301, 398], "frequencies_at_zone_boundary_cm-1": {"L": [89, 89, 99, 119, 119, 123, 150, 150, 172, 198, 198, 213, 221, 221, 291, 291, 308, 377], "X": [91, 91, 127, 127, 127, 142, 142, 154, 182, 191, 215, 215, 227, 233, 268, 268, 341, 357]}, "dispersion_cm-1": {"(ζ, 0, 0)": {"ζ = 0": [0, 0, 0, 106, 106, 106, 138, 138, 138, 189, 189, 189, 242, 242, 301, 301, 301, 398], "ζ = 1/4*": [42, 42, 72, 110, 110, 116, 139, 139, 139, 182, 189, 189, 238, 243, 298, 298, 304, 395], "ζ = 1/2": [73, 73, 119, 119, 124, 138, 141, 141, 148, 174, 194, 194, 227, 244, 289, 289, 312, 385], "ζ = 3/4*": [88, 88, 125, 125, 128, 142, 142, 155, 163, 201, 206, 206, 209, 242, 276, 276, 327, 371], "ζ = 1": [91, 91, 127, 127, 127, 142, 142, 154, 182, 191, 215, 215, 227, 233, 268, 268, 341, 357]}, "(ζ, ζ, 0)": {"ζ = 0": [0, 0, 0, 106, 106, 106, 138, 138, 138, 189, 189, 189, 242, 242, 301, 301, 301, 398], "ζ = 1/4*": [53, 60, 96, 111, 114, 124, 137, 139, 144, 182, 187, 190, 236, 242, 296, 298, 304, 392], "ζ = 1/2": [91, 102, 111, 130, 132, 136, 141, 143, 170, 173, 192, 208, 221, 238, 286, 287, 314, 374], "ζ = 3/4*": [96, 109, 120, 125, 135, 143, 146, 164, 170, 178, 196, 218, 227, 234, 274, 276, 333, 358], "ζ = 1": [91, 91, 127, 127, 127, 142, 142, 154, 182, 191, 215, 215, 227, 233, 268, 268, 341, 357]}, "(ζ, ζ, ζ)": {"ζ = 0": [0, 0, 0, 106, 106, 106, 138, 138, 138, 189, 189, 189, 242, 242, 301, 301, 301, 398], "ζ = 1/8*": [34, 34, 66, 106, 112, 112, 138, 138, 140, 187, 187, 188, 241, 241, 300, 300, 302, 396], "ζ = 1/4*": [61, 61, 105, 116, 121, 121, 142, 142, 146, 184, 184, 191, 237, 237, 296, 296, 303, 389], "ζ = 3/8*": [81, 81, 101, 120, 120, 126, 149, 149, 164, 190, 190, 204, 229, 229, 292, 292, 306, 381], "ζ = 1/2": [89, 89, 99, 119, 119, 123, 150, 150, 172, 198, 198, 213, 221, 221, 291, 291, 308, 377]}}, "density_of_states": {"bin_width_cm-1": 20, "percent_of_modes": [0, 0, 1, 1, 5, 10, 17, 11, 7, 9, 6, 9, 1, 3, 8, 3, 2, 1, 3, 1]}, "mean_frequency_cm-1": 191, "mean_frequency_by_element_cm-1": {"Zr": 162, "Ni": 197}, "debye_temperature_of_the_mean_frequency_K": 367, "widest_gap_cm-1": 24, "branch_groups": [{"branches": 14, "range_cm-1": [0, 244], "kinetic_energy_percent": {"Ni": 79, "Zr": 21}}, {"branches": 3, "range_cm-1": [268, 341], "kinetic_energy_percent": {"Ni": 99}}, {"branches": 1, "range_cm-1": [353, 398], "kinetic_energy_percent": {"Ni": 100}}], "zero_point_energy_meV_per_atom": 35.6, "vibrational_free_energy_meV_per_atom": {"50 K": 35, "100 K": 33, "200 K": 17, "298 K": -10, "600 K": -133, "1000 K": -355}, "vibrational_entropy_J_per_K_mol_atoms": {"50 K": 2.0, "100 K": 8.8, "200 K": 21.3, "298 K": 30.1, "600 K": 46.8, "1000 K": 59.4}, "isochoric_heat_capacity_J_per_K_mol_atoms": {"50 K": 5.5, "100 K": 14.2, "200 K": 21.0, "298 K": 23.0, "600 K": 24.4, "1000 K": 24.8}, "isochoric_specific_heat_at_298_K_J_per_g_K": 0.359, "mean_on_site_force_constant_N_per_m": {"Zr": 151, "Ni": 159}, "rms_displacement_along_one_axis_at_298_K_Å": {"Zr": 0.066, "Ni": 0.077}, "rms_displacement_along_one_axis_at_0_K_Å": {"Zr": 0.035, "Ni": 0.042}}, "measured": ["Measured: Debye temperature 485 K (AuBe5 type)."], "ground_state": {"method": "r²SCAN", "program": "dft", "energy_above_hull_meV_per_atom": 0, "magnetic_order": "ferromagnetic"}, "notes_on_the_results": {"notes": ["The zone's boundary is listed only where a wave doubles the cell. The softest mode there has 88% of its kinetic energy on Ni and 12% on Zr, and moves the atoms mostly across the wavevector. Ni moves furthest.", "The forces are those of its calculated ferromagnetic order at 0 K."]}, "run_times": {"this_property": ["r²SCAN single point (6 atoms, 12×12×12 k-mesh, spin-polarised): 29 s on 4 vCPUs (AMD EPYC).", "r²SCAN single point, 24 runs (spin-polarised): from 46 s (6 atoms, 12×12×12 k-mesh) to 6.3 min (24 atoms, 432 k-points) on 16 vCPUs (AMD EPYC), summing to 85 min.", "phonopy, phonon spectrum and thermal properties from given force constants (6 atoms): 2 s on 4 vCPUs (AMD EPYC).", "phonopy, phonon density of states from given force constants (6 atoms): 2 s on 4 vCPUs (AMD EPYC).", "phonopy, phonon dispersion from given force constants (6 atoms): 2 s on 4 vCPUs (AMD EPYC).", "Together these used 23 vCPU-hours."]}}